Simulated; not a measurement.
{"formula": "MgAgSb", "space_group": "I-4c2", "property": "band gap", "method": {"name": "HSE06, without phonons or spin–orbit coupling, but for the values that name the coupling", "program": "dft", "known_error": "In our tests on 80 compounds of Cu or Ag, HSE06 missed the measured gap by 0.35 eV on average, and was usually too narrow."}, "notes": ["HSE06's band edges were sought on its k-mesh, at points where the ground state's bands lie at or near their edges, and where its own levels pointed to a narrower gap. So a place that symmetry doesn't fix is usually taken from those bands, and is only rough.", "The change that spin–orbit coupling makes to the gap is from HSE06 made self-consistent with it.", "Coordinates of k are in the reciprocal axes of the conventional cell."], "values": {"band_gap_eV": 0.3, "gap_type": "indirect", "valence_top_at": "near k = (0.27, 0.27, 0.56)", "conduction_bottom_at": "near k = (0, 0, 0.28)", "least_direct_gap_eV": 0.75, "least_direct_gap_at": "near k = (0, 0, 0.28)", "band_gap_with_spin_orbit_eV": 0.28, "least_direct_gap_with_spin_orbit_eV": 0.63}, "measured": ["Measured: band gap 0.16 eV (estimate from experiment)."], "structure": {"cell": {"a": 9.221, "c": 12.653}, "sites": [["Mg", "16i", 0.0276, 0.2809, 0.1133], ["Ag", "4a", 0, 0, 0.25], ["Ag", "4b", 0, 0, 0], ["Ag", "8e", 0.2801, 0.2801, 0.25], ["Sb", "16i", 0.0267, 0.2661, 0.3832]], "relaxed_in": "r²SCAN", "starting_structure": "a measured one from the Crystallography Open Database"}, "ground_state": {"method": "r²SCAN", "program": "dft", "energy_above_hull_meV_per_atom": 23, "band_gap_eV": 0.24, "band_gap_with_spin_orbit_eV": 0.23, "magnetic_order": "none"}, "notes_on_the_results": {"notes": ["At their nearest, the two edges' k-points lie 0.30 Å⁻¹ apart."]}, "run_times": {"this_property": ["HSE06 single point with band energies, 3 runs (24 atoms, 3×3×3 k-mesh): from 68 s (bands at 7 k-points) to 1.8 min (bands at 10 k-points) on 32 vCPUs, summing to 4.6 min.", "HSE06 single point with band energies (24 atoms, 2×2×2 k-mesh, bands at 3 k-points): 57 s on 16 vCPUs (AMD EPYC).", "HSE06+SOC single point with band energies (24 atoms, 2×2×2 k-mesh, bands at 3 k-points): 6.6 min on 32 vCPUs (AMD EPYC).", "Together these used 6.2 vCPU-hours."]}}